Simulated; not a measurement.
{"formula": "V4Pt5Au", "space_group": "P4/mmm", "property": "Bader charges", "method": {"name": "r²SCAN, with Bader's analysis of the density", "program": "our DFT code", "known_error": "In our tests on over 100 crystals, our DFT code's and VASP's mean charges of an element differed by 0.01 e in the median, and by about 0.3 e at most, in perchlorates, where our DFT code's match a calculation with all the electrons."}, "notes": ["Sites are numbered by element in the order of the structure's list, and are given only where an element's atoms differ by 0.05 e or more.", "A Bader charge is not an oxidation state: in a salt it's usually smaller, and in an alloy it also counts how the atoms share the space.", "Our own script averages the atoms' charges, and gives any maximum of the density on a bond between two like atoms of a non-metal or metalloid to those atoms.", "Electrons between the atoms, as in an electride, count as an atom's unless the density has a maximum there.", "The values leave out spin–orbit coupling."], "caution": "The crystal's structure or ground state is in some doubt; see the notes after the results.", "values": {"mean_charges_e": {"V": 1.16, "Pt": -0.92, "Au": -0.06}, "charges_of_unlike_sites_e": {"V1": 1.13, "V2": 1.2, "Pt1": -1.12, "Pt2": -1.12, "Pt3": -0.61}, "mean_basin_volumes_Å3": {"V": 9.7, "Pt": 18.2, "Au": 16.9}}, "structure": {"cell": {"a": 2.728, "c": 19.7}, "sites": [["V", "2g", 0, 0, 0.098], ["V", "2g", 0, 0, 0.2937], ["Pt", "1c", 0.5, 0.5, 0], ["Pt", "2h", 0.5, 0.5, 0.1958], ["Pt", "2h", 0.5, 0.5, 0.3852], ["Au", "1b", 0, 0, 0.5]], "relaxed_in": "r²SCAN", "starting_structure": "a calculated one from the Alexandria database"}, "ground_state": {"method": "r²SCAN", "program": "our DFT code", "energy_above_hull_meV_per_atom": 49, "magnetic_order": "antiferromagnetic"}, "notes_on_the_results": {"notes": ["The remaining notes are on the crystal's structure and ground state.", "Only some starts reach its moments, and DFT often gives such a metal moments that the real one lacks, so this one's may not be real."]}, "run_times": {"this_property": ["Our DFT code, r²SCAN single point with Bader charges (20 atoms, 324 k-points, spin-polarised): 61 s on 16 vCPUs (AMD EPYC)."]}}